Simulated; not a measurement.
{"formula": "BaFeZnGa2", "space_group": "P4/mmm", "property": "relaxed structure and formation energy", "method": {"name": "r²SCAN", "program": "dft", "known_error": "On magnetic metals in our tests, it missed measured formation enthalpies by 0.08 eV per atom and volumes by 2% on average. Its competing phases and elements may have used any of our builds. Put on one zero, their energies agreed within 0.13 meV per atom in nine of ten, but about one magnetic run in fifty ended in another state."}, "notes": ["A learned potential took the relaxation's first steps, and DFT finished it. No distortion of lower symmetry was looked for, except any that an order of spins or orbitals brings, so the crystal may be unstable against one.", "The hull is built from a list of measured and predicted phases of these elements, in the same method. Most of those were relaxed by a learned potential and then loosely by DFT, which in a few left the potential's cell as it was.", "In our tests the cohesive energies of 22 transition metals missed by 0.4 eV per atom on average, and a compound carries its elements' errors in proportion.", "The states at the Fermi level are averaged over about 0.1 eV.", "Our list of phases has no other structure of this formula, so none was compared.", "r²SCAN puts the magnetic metals Cr, Fe and Co too low in energy beside many of their compounds, so one that has been made can seem unstable, most of all where that element is among its competing phases. In our tests, the formation energies of CoSb, Co₂P, Zr₂Co, HfCo₂, FeGe, FeSi and Cr₃Si lay about 0.1 to 0.2 eV per atom above measured ones, but those of Pt's alloys with Cr or Fe (CrPt₃, FePt, FePt₃ and Fe₃Pt) lay about as far below.", "r²SCAN can give a metal moments that are too large, or that the real one lacks, and can choose the wrong order."], "structure": {"cell": {"a": 4.713, "c": 4.872}, "sites": [["Ba", "1a", 0, 0, 0], ["Fe", "1d", 0.5, 0.5, 0.5], ["Zn", "1c", 0.5, 0.5, 0], ["Ga", "2e", 0, 0.5, 0.5]], "relaxed_in": "r²SCAN", "before_relaxation": {"source": "a calculated one from the Alexandria database", "space_group": "P4/mmm", "cell": {"a": 4.696, "c": 4.876}, "sites": [["Ba", "1a", 0, 0, 0], ["Fe", "1d", 0.5, 0.5, 0.5], ["Zn", "1c", 0.5, 0.5, 0], ["Ga", "2e", 0, 0.5, 0.5]]}}, "values": {"formation_energy_eV_per_atom": -0.251, "energy_above_hull_meV_per_atom": 132, "cohesive_energy_eV_per_atom": 3.02, "band_gap_eV": 0.0, "states_at_fermi_level_per_eV_per_atom": 0.14, "unenhanced_sommerfeld_coefficient_mJ_per_K2_per_mol_of_atoms": 0.32, "density_g_per_cm3": 6.11, "volume_Å3_per_atom": 21.64, "magnetic_order": "antiferromagnetic", "kind_of_order_is_decided_in_this_method": true, "net_moment_μB_per_formula_unit": 0.0, "dimensions_of_bonding": 3, "is_polar": false, "nearest_neighbours_Å": {"Fe–Ga": 2.36, "Fe–Zn": 2.44, "Ba–Zn": 3.33}, "neighbours": {"Ba": "4 Zn at 3.33 Å and 8 Ga at 3.39 Å [cuboctahedron]", "Fe": "4 Ga at 2.36 Å and 2 Zn at 2.44 Å", "Zn": "2 Fe at 2.44 Å (180° apart) and 4 Ba at 3.33 Å", "Ga": "2 Fe at 2.36 Å (180° apart), 4 Ga at 3.33 Å, 4 Ba at 3.39 Å and 4 Zn at 3.39 Å"}, "lowest_mixture_of_other_formulas": [{"formula": "BaGa2", "space_group": "P6/mmm", "share_of_atoms": 0.554, "formation_energy_eV_per_atom": -0.577, "structure_is_from": "the Materials Project"}, {"formula": "BaZn13", "space_group": "Fm-3c", "share_of_atoms": 0.215, "formation_energy_eV_per_atom": -0.216, "structure_is_from": "the Materials Project"}, {"formula": "Fe5Ga", "space_group": "C2/m", "share_of_atoms": 0.185, "formation_energy_eV_per_atom": -0.09, "structure_is_by_analogy": true}, {"formula": "Fe", "share_of_atoms": 0.046}], "energy_above_that_mixture_meV_per_atom": 132}, "notes_on_the_results": {"notes": ["The formation energy is relative to bcc Ba, ferromagnetic bcc Fe, hcp Zn and α-Ga.", "It has no gap, as the valence and conduction bands overlap, by at least 0.36 eV."]}, "run_times": {"relaxation_and_ground_state": ["The learned potential PET-OMat, first guess at the structure, which DFT may not use (5 atoms): 7 s on 4 vCPUs (Intel Xeon).", "r²SCAN single point, 17 runs: from 4 s (5 atoms, 5×5×5 k-mesh, spin-polarised) to 21 s (10 atoms, 216 k-points, spin-polarised, light settings) on 4 vCPUs, summing to 2.4 min.", "r²SCAN single point (10 atoms, 432 k-points, spin-polarised): 12 s on 16 vCPUs (AMD EPYC).", "r²SCAN relaxation (5 atoms, 360 k-points, spin-polarised, 5 steps): 11 s on 4 vCPUs (AMD EPYC).", "r²SCAN relaxation (10 atoms, 200 k-points, spin-polarised, 5 steps): 13 s on 16 vCPUs (AMD EPYC).", "r²SCAN single point with band energies, 4 runs (10 atoms, 432 k-points, spin-polarised): from 11 s (bands at 36 k-points) to 32 s (bands at 340 k-points) on 16 vCPUs (AMD EPYC), summing to 72 s.", "Together these used 37 vCPU-minutes."]}}